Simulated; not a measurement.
{"material": "amorphous Ge₃₅Sb₂₄Te₂₉S₁₂", "nominal_atomic_percent": {"Ge": 35.0, "S": 12.0, "Sb": 24.0, "Te": 29.0}, "how_its_cells_were_made": "A learned potential (a NEP) cooled 6 melts of about 100 atoms (starting temperature 1200 K) at 0.7 K/ps, under 0.3 GPa, and another, PET-MAD, annealed them. VASP, in r²SCAN+rVV10 without spin, then relaxed each glass's atoms and volume at 0 K. The melts were cooled under a load, which was chosen to bring six trial glasses near their measured densities. So fast a quench leaves more disorder than a real glass has, and the composition may really crystallise or unmix.", "cell": "Number 5 of 6. One cell's values scatter about the glass's.", "atoms_in_the_cell": {"Ge": 35, "S": 12, "Sb": 24, "Te": 29}, "structure": {"method": "A learned potential's quench, last relaxed in r²SCAN+rVV10 by our DFT code.", "cubic_cell_side_angstrom": 14.24, "positions_angstrom": {"Ge": [[13.09, 9.62, 13.03], [11.51, 6.78, 9.59], [12.29, 5.94, 11.79], [4.27, 1.9, 3.37], [1.27, 11.73, 1.08], [7.72, 7.07, 5.33], [6.46, 7.8, 8.92], [6.89, 14.19, 1.3], [1.85, 4.84, 1.85], [7.33, 4.38, 2.31], [4.84, 4.09, 4.66], [6.9, 8.27, 1.87], [14.18, 5.0, 0.35], [0.83, 3.49, 10.06], [4.36, 4.92, 10.81], [0.73, 10.57, 9.93], [8.03, 5.37, 13.92], [12.11, 5.76, 1.45], [12.92, 3.6, 11.31], [3.79, 10.45, 8.33], [3.57, 12.99, 11.64], [5.95, 13.82, 9.25], [11.04, 11.11, 9.43], [0.57, 0.23, 11.39], [1.68, 8.46, 1.87], [8.74, 1.51, 6.01], [1.56, 5.28, 8.49], [4.77, 5.48, 6.86], [9.25, 2.77, 1.91], [2.3, 3.98, 12.02], [12.45, 12.13, 13.41], [10.58, 6.32, 13.64], [12.85, 5.42, 6.23], [6.01, 9.73, 7.43], [10.03, 8.73, 8.96]], "S": [[10.66, 12.55, 0.53], [3.89, 4.21, 8.57], [8.25, 8.04, 10.23], [13.29, 6.56, 8.18], [6.86, 5.97, 7.63], [12.82, 9.89, 10.6], [1.39, 12.28, 11.67], [7.12, 3.82, 4.61], [3.69, 7.43, 6.64], [6.43, 9.28, 5.21], [10.06, 10.9, 4.58], [13.95, 13.39, 0.39]], "Sb": [[1.44, 1.05, 9.01], [14.23, 12.33, 8.0], [12.69, 12.98, 4.44], [3.97, 1.12, 10.47], [2.41, 8.11, 8.75], [2.7, 12.44, 6.95], [7.19, 1.61, 12.52], [1.82, 1.64, 13.4], [0.72, 6.28, 12.38], [6.09, 0.36, 6.58], [4.78, 10.4, 14.11], [10.18, 10.01, 2.18], [10.82, 2.36, 10.24], [1.57, 6.64, 3.84], [7.75, 11.5, 4.87], [11.84, 0.01, 1.92], [12.12, 1.74, 7.49], [2.65, 8.13, 13.65], [13.36, 2.6, 13.75], [4.49, 7.63, 10.74], [1.71, 10.44, 5.08], [8.45, 0.05, 10.28], [4.0, 5.69, 0.42], [10.53, 3.9, 6.26]], "Te": [[9.75, 2.32, 13.53], [5.02, 6.47, 3.02], [0.99, 4.16, 6.13], [5.07, 13.58, 3.21], [9.24, 7.33, 2.82], [13.7, 9.88, 2.0], [12.93, 7.03, 3.79], [10.48, 8.93, 13.31], [12.3, 13.78, 11.3], [10.48, 13.8, 6.93], [7.96, 11.41, 7.81], [7.5, 10.99, 1.6], [7.23, 2.32, 8.28], [1.26, 12.87, 3.57], [13.53, 10.02, 6.43], [3.7, 1.76, 6.15], [10.03, 7.81, 6.48], [4.11, 13.2, 14.18], [11.64, 3.52, 2.81], [9.85, 4.73, 8.94], [9.22, 11.7, 11.42], [6.92, 4.29, 11.4], [6.88, 7.78, 13.53], [9.04, 0.4, 3.09], [13.79, 1.25, 5.17], [5.19, 11.26, 10.49], [3.77, 9.99, 2.49], [1.75, 2.33, 2.55], [5.75, 2.57, 1.02]]}}, "density": {"method": "The volume that VASP's r²SCAN+rVV10 gave after the learned potential's quench.", "known_error": "It was about 4% under the measured density in 32 chalcogenide glasses and films.", "g_per_cm3": 5.49}, "thermal_conductivity": {"method": "Calculated by the harmonic theory of Allen and Feldman, in r²SCAN+rVV10 without spin, by our plane-wave PAW DFT code. That relaxed the cell's atoms again at its volume, to 0.003 eV/Å, and found its force constants by perturbation theory, at 300 eV and Γ. They were interpolated to 4×4×4 wavevectors. The long-ranged forces of the Born charges are left out in this cell, where the filled and empty levels at that k-point, which may be a defect's, lie within 0.5 eV, and the levels there are smeared by 0.05 eV. A mode's diffusivity sums its couplings to the others by the heat flux, and we gave that sum's delta function a Gaussian's standard deviation of 0.38 meV, which is four spacings of the lower half of the modes. The modes have Bose–Einstein statistics, and the structure is frozen at every temperature. Anharmonicity, the long free paths of sound waves, any electrons' heat and a film's interfaces are left out.", "known_error": "It usually reads low, and it failed its check on changes. For about 35 chalcogenide glasses and films at room temperature, it gave a median of about 0.75 of the measured value, and 0.6 to 1.15 for eight in ten. Most bulk selenides read about 0.7, as did Ge₂Sb₂Te₅, the best-measured film, while one laboratory's films and two Te-rich glasses mostly read high. It followed the changes among bulk Ge–Ga–Se glasses, but among like tellurides it did worse than assuming none. Other temperatures are unchecked, and many such glasses soften or crystallise below 600 K.", "at_300_k_w_per_m_k": 0.169, "along_x_y_and_z_at_300_k_w_per_m_k": [0.174, 0.159, 0.175], "by_temperature_w_per_m_k": {"100 K": 0.155, "150 K": 0.163, "200 K": 0.167, "250 K": 0.168, "300 K": 0.169, "400 K": 0.17, "500 K": 0.17, "600 K": 0.171}}, "run_times": ["r²SCAN+rVV10 relaxation, perturbation theory and Allen–Feldman sums in our DFT code (100 atoms): 751 s on 16 vCPUs (AMD EPYC)."]}